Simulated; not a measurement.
{"property": "XPS core-level shifts at a defect", "host": "hexagonal La₂O₃", "formula": "La2O3", "space_group": "P-3m1", "defect": "Sr on a site of La next to Y on a site of La", "symbol": "Sr_La–Y_La(-1)", "charge": -1, "series": ["Core-level shifts of Sr in hexagonal La₂O₃", "Core-level shifts of Y in hexagonal La₂O₃", "Core-level shifts of the host's atoms around a guest on a site of La next to Y on a site of La in hexagonal La₂O₃"], "method": "Every value is calculated by DFT, and not measured, in the plane-wave PAW program VASP 6.6.1. The cell has 120 sites, on a lattice from r²SCAN in our DFT code, with one mean-value k-point, a cutoff of 410 eV and the PAW files La, O, Sr_sv and Y_sv. The start is the lowest state of this charge in an earlier search of many sites, shapes and spins, in r²SCAN and HSE06. Its relaxation is in the meta-GGA r²SCAN, as a closed shell. That state's bonds, charges and core levels are used to choose at most three atoms, within 5.5 Å of the defect. On that structure, r²SCAN, the screened hybrid HSE06 and the GGA PBEsol give each one's binding energy as the difference of two total energies (ΔSCF), without and with a whole core hole. Its electron leaves the cell, the valence electrons relax, and the atoms and the other core electrons are held. The hole has no spin, and there is no spin–orbit coupling. Such an energy holds a constant of the PAW file, so only its shift is given, from a reference in the same supercell. Our own code aligns each cell with the perfect one by its far atoms' core levels, and takes out the potential of a charged defect's images, as Kumagai and Oba's point charges (Phys. Rev. B 89, 195205) in the crystal's calculated static permittivity. Bader charges are from critic2, with the smooth valence density summed in the whole density's basins, so they can differ from all-electron ones. The warm-ups start from neutral atoms' density, which in a charged cell draws a harmless warning from VASP's mixer (BRMIX).", "definitions": "A positive shift is to a higher binding energy. It's that between two peaks of one sample, with one Fermi level, in the limit of few defects. A defect that moves the Fermi level also moves all the peaks together, which isn't counted. A charged defect's own potential is counted, with no screening by free carriers or by a nearby defect of the other sign. The initial-state part is from the Kohn–Sham core level in the ground state, and the screening part is the rest, which is negative where the electrons screen the hole better than at the reference. The final state is the one that an SCF with a closed shell reached, and there are no satellites, widths or intensities. Few atoms lie beside a dilute defect, so a shift doesn't show that its peak could be seen. A small v is a vacancy.", "lab_check": "This method missed its lab check, whose mark was a mean miss of 25%. On 36 shifts of a host's atom with one or two known bonds changed, r²SCAN's mean miss was 0.63 eV, or 56% of the measured shifts' mean size (59% in HSE06 and 52% in PBEsol). Of the 34 that were measured at 0.3 eV or more, it gave 33 the right sign and 1 almost no shift, but it gave the smaller shift of Si–H in silicon the wrong sign. All are lines of O, C, Si, Ge or As, so no metal's line was checked, and none was measured at a lone defect in a bulk crystal. They are of the same bond at a surface, at an interface or in a film, where its strain, screening and charge differ. Our shift was too large in 13 of the 14 where our defect was charged (mostly O–H), and too small in 15 of the 22 where it was neutral. On 6 shifts between two forms of a guest, mostly in heavily doped or implanted samples, r²SCAN's mean miss was 2.55 eV (89%), with every sign right. Most of that miss is from two shifts in SiO₂ between forms of opposite charge, which it made about 2.5 times too large.", "known_error": "In our tests in r²SCAN, a cell about twice as large moved 35 shifts at 16 charged defects by a mean 0.02 eV (1.5% of their mean size) and at most 0.08, and 12 shifts at 6 neutral ones by a mean 0.04 eV (6%) and at most 0.15, at a deep defect in silicon. A cutoff of 600 eV with harder PAW files for the light elements moved 20 shifts by a mean 0.01 eV (0.7%). Like atoms' core levels in the perfect cells differ by up to 0.04 eV, and mostly by under 0.01, so a shift of under 0.1 eV means little. Searching 61 defects again, with three times the random moves, found a lower state at 7 of their 183 stable charges (4%).", "lines": [{"line": "Sr 3d", "atom": "Sr1", "which": "the defect's own Sr", "neighbours_in_r²SCAN": "7 O at 2.44 to 2.90 Å", "Bader_charge_in_r²SCAN_e": 1.57, "against": "the line of Sr_La(-1) in the same crystal", "shift_eV": {"r²SCAN": 0.04, "HSE06": 0.05, "PBEsol": 0.04}, "agreement_between_methods": "The three methods agree that it's within 0.1 eV of zero. They span 0.01 eV.", "parts_in_r²SCAN_eV": {"initial_state": 0.04, "screening": 0.0}, "alignment_and_images_included_in_r²SCAN_eV": -0.1, "reference_sites_in_r²SCAN": [{"neighbours": "7 O at 2.44 to 2.85 Å", "Bader_charge_e": 1.57}]}, {"line": "Y 3d", "atom": "Y2", "which": "the defect's own Y", "neighbours_in_r²SCAN": "7 O at 2.22 to 2.76 Å", "Bader_charge_in_r²SCAN_e": 2.18, "against": "the line of Y_La(0) in the same crystal", "shift_eV": {"r²SCAN": -0.17, "HSE06": -0.17, "PBEsol": -0.16}, "agreement_between_methods": "The three methods agree on the sign. They span 0.01 eV, or 6% of their mean size.", "parts_in_r²SCAN_eV": {"initial_state": -0.17, "screening": 0.0}, "alignment_and_images_included_in_r²SCAN_eV": -0.2, "reference_sites_in_r²SCAN": [{"neighbours": "7 O at 2.25 to 2.69 Å", "Bader_charge_e": 2.19}]}, {"line": "O 1s", "atom": "O3", "which": "the O whose bonds the defect changes most, or one of several such, which is on or near a site of its own, 2.2 Å from the nearest part of the defect", "neighbours_in_r²SCAN": "1 Y at 2.22 Å, 2 La at 2.33 to 2.42 Å and 1 Sr at 2.45 Å", "Bader_charge_in_r²SCAN_e": -1.4, "against": "the line of O on the same kind of site in the perfect crystal", "shift_eV": {"r²SCAN": -0.26, "HSE06": -0.29, "PBEsol": -0.26}, "shift_from_the_mean_line_of_all_its_sites_eV": {"r²SCAN": -0.13, "HSE06": -0.16, "PBEsol": -0.13}, "agreement_between_methods": "The three methods agree on the sign. They span 0.03 eV, or 11% of their mean size.", "parts_in_r²SCAN_eV": {"initial_state": -0.37, "screening": 0.11}, "alignment_and_images_included_in_r²SCAN_eV": -0.31, "reference_sites_in_r²SCAN": [{"share": 0.33, "neighbours": "6 La at 2.73 Å", "Bader_charge_e": -1.44, "shift_from_the_mean_eV": -0.26}, {"is_this_atom's": true, "share": 0.67, "neighbours": "4 La at 2.37 to 2.45 Å", "Bader_charge_e": -1.36, "shift_from_the_mean_eV": 0.13}]}], "structure_in_r²SCAN": {"shape": "One Sr lies on a 7-fold site of La, with 7 O at 2.44 to 2.90 Å. One Y lies on a 7-fold site of La, with 7 O at 2.22 to 2.76 Å. Those two atoms are 3.87 Å apart.", "largest_force_eV_per_Å": 0.02, "triplet_above_the_closed_shell_at_this_structure_and_k_point_eV": 4.35, "nearest_and_most_shifted_atoms": {"columns": "atom, x, y and z (Å from the defect's middle), Bader charge (e), and initial-state shift (eV; La 3d, O 1s, Sr 3d and Y 3d) from its own site in the perfect crystal, or for one of the defect's own atoms from its reference", "rows": ["Sr1 -0.951 -1.682 0.047 +1.57 +0.04", "Y2 0.951 1.683 -0.047 +2.18 -0.17", "O3 1.056 -0.454 -0.627 -1.40 -0.37", "O4 -0.905 2.811 -0.626 -1.39 -0.16", "O5 2.854 2.776 -0.593 -1.39 -0.14", "O6 0.966 1.710 -2.383 -1.38 -0.17", "O7 -2.999 -0.532 -0.601 -1.38 -0.29", "O8 -0.984 -4.039 -0.627 -1.38 -0.30", "O9 -0.799 0.744 1.534 -1.46 -0.23", "O10 -0.977 -1.701 -2.515 -1.38 -0.26", "O11 0.979 3.914 1.560 -1.45 -0.12", "O12 2.900 0.604 1.580 -1.45 -0.12", "O13 1.082 -2.886 1.580 -1.45 -0.21", "O14 -3.058 -2.900 1.626 -1.45 -0.19", "O15 -0.994 -1.678 3.658 -1.38 -0.09", "La16 0.994 -0.525 3.011 +2.09 -0.13", "La17 -0.969 2.845 -3.076 +2.08 -0.20", "La18 -0.936 2.810 3.032 +2.09 -0.24"]}, "references": {"Sr_La(-1)": "One Sr lies on a 7-fold site of La, with 7 O at 2.44 to 2.85 Å.", "Y_La(0)": "One Y lies on a 7-fold site of La, with 7 O at 2.25 to 2.69 Å."}, "primitive_cell_Å": ["3.9352 0.0000 0.0000", "-1.9676 3.4080 0.0000", "0.0000 0.0000 6.1270"], "supercell_matrix": [[2, 4, 0], [2, -2, 0], [-1, -2, -2]], "nearest_image_Å": 13.6}, "run_times": ["r²SCAN relaxation in VASP, with core levels and a triplet's single point, 3 runs (120 atoms): 2,207 to 5,527 s each on 16 vCPUs (AMD EPYC).", "r²SCAN relaxation of the perfect cell in VASP, with core levels (120 atoms): 1,021 s on 16 vCPUs (AMD EPYC).", "r²SCAN single point in VASP, and its Bader charges in critic2, 4 runs (120 atoms): 481 to 1,369 s each on 16 vCPUs (AMD EPYC).", "r²SCAN single points without a core hole and with each, in VASP, from a semilocal warm-up, 4 runs (120 atoms): 1,862 to 4,547 s each on 16 vCPUs (AMD EPYC, Intel Xeon).", "HSE06 single point without a core hole, in VASP, from a semilocal warm-up, 4 runs (120 atoms): 1,509 to 1,800 s each on 16 vCPUs (AMD EPYC, Intel Xeon).", "HSE06 single point with a core hole, in VASP, from a semilocal warm-up, 7 runs (120 atoms): 1,027 to 2,911 s each on 16 vCPUs (AMD EPYC, Intel Xeon).", "PBEsol single points without a core hole and with each, in VASP, from a semilocal warm-up, 4 runs (120 atoms): 449 to 1,188 s each on 16 vCPUs (AMD EPYC).", "PBEsol single point without a core hole, in VASP, from a semilocal warm-up (120 atoms): 292 s on 16 vCPUs (AMD EPYC)."]}